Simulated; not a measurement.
{"formula": "SrCaAuSb", "space_group": "F-43m", "property": "lattice thermal conductivity", "of": {"temperature_K": 300}, "method": {"name": "the phonons' Boltzmann equation with three-phonon, four-phonon and isotope scattering, and wave-like tunnelling between branches, on forces from r²SCAN+rVV10", "program": "The DFT code, phono3py 4.13 and FourPhonon 1.3, with our own scripts for the force constants", "known_error": "In our tests near 300 K, some in PBEsol, crystals that were too anharmonic for this method or had imaginary modes came out at 0.3 to 4 times the measured value."}, "notes": ["Sr and Ca are ordered here on sites with like surroundings, over which a real sample may mix them at random. The conductivity is the ordered model's. Scattering by disorder is left out, so the disordered alloy's may be several times lower, above all where it mixes unlike masses.", "Wavevectors q are in the reciprocal axes of the conventional cell.", "The values leave out spin–orbit coupling.", "The remaining notes are on the crystal's structure and ground state.", "Without spin–orbit coupling, a narrow gap in r²SCAN+rVV10 of a compound of Sb, Te, Hg or Tl can be too wide as well as too narrow.", "With spin–orbit coupling a gap in r²SCAN+rVV10 is usually too narrow, so it needn't be nearer the real one than the gap without."], "caution": "Some of these results are doubtful; see the notes after them.", "values": {"conductivity_W_per_m_K": null}, "structure": {"cell": {"a": 7.646}, "sites": [["Sr", "4a", 0, 0, 0], ["Ca", "4b", 0.5, 0.5, 0.5], ["Au", "4c", 0.25, 0.25, 0.25], ["Sb", "4d", 0.75, 0.75, 0.75]], "relaxed_in": "r²SCAN+rVV10", "starting_structure": "a calculated one from the Alexandria database"}, "ground_state": {"method": "r²SCAN+rVV10", "program": "dft", "energy_above_hull_meV_per_atom": 47, "magnetic_order": "none"}, "notes_on_the_results": {"notes": ["The conductivity isn't settled, since at 300 K the calculated widths of its phonons are on average 13.6% of their frequencies, and we trust this perturbation theory only up to 8%. Without four-phonon scattering, whose calculated rates are unsure once they are so high, the mean width would be 7.6%. The fitted force constants give no imaginary phonon.", "The solution itself came to 0.68 W/(m K), as a mean over directions. That and the figures below may be far off, and count as no values. In our tests, crystals that were too anharmonic mostly came out at 0.4 to 0.9 times their measured conductivities, but CuI at 4 times. The force constants were fitted to the forces in 84 randomly displaced supercells, with Born charges found by perturbation theory with r²SCAN.", "The heat capacity is 1.45 MJ/(m³ K). In displacements as large as classical thermal motion's, the cubic forces are 24% of the harmonic ones. The strongest bonds set that figure, which says little of a loosely held atom. Over all the modes, most of which carry little heat, the phonons' widths are on average 13.6% of their frequencies, and would be 7.6% without four-phonon scattering. Four-phonon collisions make 33% of the scattering of those that carry the heat.", "Half of the heat is carried by phonons below 77 cm⁻¹, and nine tenths below 158, in a spectrum that reaches 194 and whose widest gap runs from 38 to 48. Half is carried by free paths of over 2.5 nm, in modes that hold 2.7% of the heat capacity. Half is carried by phonons that are faster than 1.6 km/s, and half by those that live longer than 1.7 ps. These medians follow whichever modes still carry the heat, so more scattering can raise them.", "By frequency, in steps of 20 cm⁻¹ from zero, the shares of the heat are 38, 6, 2, 6, 7, 20, 8, 5 and 8%, with 1% above 180. By branch, counted from the lowest at each wavevector, the first 6 carry 17, 20, 7, 2, 2 and 10%, and the other 6 together 43%.", "These are the 8 modes with the largest shares of the heat on this mesh of 3,375 wavevectors, each with its number of equivalent wavevectors, its frequency, speed and lifetime, and their joint share: branch 2 at q = (1/15, 1/15, 1/15), ×8, 10 cm⁻¹, 1.9 km/s, 70 ps, 7.7%; branch 1 at q = (1/15, 1/15, 1/15), ×8, 10 cm⁻¹, 1.9 km/s, 70 ps, 7.7%; branch 2 at q = (2/15, 2/15, 0), ×12, 17 cm⁻¹, 1.7 km/s, 44 ps, 4.3%; branch 3 at q = (1/15, 1/15, 1/15), ×8, 16 cm⁻¹, 2.9 km/s, 16 ps, 3.8%; branch 2 at q = (1/5, 1/15, 1/15), ×24, 17 cm⁻¹, 1.6 km/s, 19 ps, 2.8%; branch 1 at q = (1/5, 1/15, 1/15), ×24, 16 cm⁻¹, 1.5 km/s, 17 ps, 2.5%; branch 3 at q = (2/15, 0, 0), ×6, 20 cm⁻¹, 2.9 km/s, 11 ps, 1.9%; branch 1 at q = (2/15, 2/15, 0), ×12, 13 cm⁻¹, 1.5 km/s, 22 ps, 1.6%. The modes nearest Γ also stand for the longer waves that the mesh misses, so their shares, and those of the lowest frequencies, depend on the mesh. The four-phonon rates are sampled at random, so the lifetime and share of a mode that is scattered mostly that way can be far off.", "It would be 52% higher without four-phonon scattering, the same with one isotope of each element, and the same by relaxation times, which treat every collision as resisting the flow. Tunnelling between modes gives 21% of it, or 0.15 W/(m K), which is left out of the shares of the heat above. Our own correction for the longest sound waves, which phono3py's mesh samples poorly, gives 9% of the conductivity. In grains of 100 nm, whose walls scatter every phonon, it is 0.58 W/(m K), or 85% as much. That includes 0.14 W/(m K) of tunnelling, which was calculated again with the walls' scattering added to the modes' widths. Of the heat in those grains, tunnelling aside, half is carried below 101 cm⁻¹ and nine tenths below 162, and the lowest three branches carry 31%. Tunnelling isn't calculated again for the mean values without four-phonon scattering and with one isotope of each element, but is held at 0.15 W/(m K).", "By the fitted force constants, the lowest optical mode at Γ is 48 cm⁻¹, with 56% of its kinetic energy on Au, 26% on Sb and 11% on Sr; and the lowest mode of the waves that double the cell, at L, is 30 cm⁻¹, moving the atoms mostly across the wavevector, with 96% of its kinetic energy on Au. Under 40 cm⁻¹ the fit can be off by tens of cm⁻¹, and can hide a weak instability. A mode can be low because its atoms are heavy, so these shares needn't show which atom is held most loosely.", "At 300 K its phonons are strongly damped. Heat then also shifts their frequencies, which is left out, and can change the value by a third or more.", "A separate calculation of its harmonic spectrum, by frozen waves, found no imaginary mode at its own wavevectors."]}, "run_times": {"this_property": ["Drawing of randomly displaced supercells: 1 s on 4 vCPUs (AMD EPYC).", "r²SCAN+rVV10 single point, 4 runs: from 22 s (16 atoms, 3×3×3 k-mesh) to 35 s (32 atoms, 6 k-points) on 4 vCPUs (AMD EPYC), summing to 1.8 min.", "r²SCAN+rVV10 single point, 84 runs: from 9 s (20 atoms, 3×3×3 k-mesh) to 37 s (32 atoms, 30 k-points) on 16 vCPUs (AMD EPYC), summing to 27 min.", "r²SCAN DFPT permittivity and Born charges with their ground state (4 atoms, 6×6×6 k-mesh, 10×10×10 k-mesh for the density and further k-points of its own for the field's response): 99 s on 4 vCPUs (AMD EPYC).", "phono3py and FourPhonon, phonon Boltzmann transport with three-phonon scattering and randomly sampled four-phonon processes, after a fit of force constants to given forces (4 atoms, 3,375 three-phonon q-points): 89 s on 16 vCPUs (AMD EPYC).", "Together these used 7.8 vCPU-hours."]}}